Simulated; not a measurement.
{"formula": "Tl5BiSe4", "space_group": "C2/m", "property": "refractive index and optical absorption", "method": {"name": "r²SCAN with spin–orbit coupling, by independent particles, with the shift that would give HSE06's gap without the coupling, and without excitons, local fields or phonons", "program": "dft", "known_error": "In our tests it missed 15 measured gaps of compounds of Tl, Pb or Bi by 0.4 eV on average, mostly too low, and eight refractive indices were 4% too high."}, "notes": ["Each transition is smeared by 0.1 eV, which limits how well an onset is placed.", "The remaining notes are on the crystal's structure and ground state.", "The ground state's two gaps alone don't show whether spin–orbit coupling has inverted the bands.", "Without spin–orbit coupling, the gap in r²SCAN+rVV10 of a compound of Pb, Bi or Po can be far wider than the real one, as it is in PbTe and Bi₂Te₃.", "With spin–orbit coupling a gap in r²SCAN+rVV10 is usually too narrow, unless the bands are inverted, so it needn't be nearer the real one than the gap without."], "values": {"refractive_index_at_long_wavelengths": 4.06, "electronic_permittivity": 16.5, "refractive_index_at_589_nm": 4.44, "refractive_index_at_589_nm_by_polarisation": {"at 18° from a": 4.18, "at 43° from c": 4.51, "along b": 4.61}, "birefringence_at_long_wavelengths": 0.081, "birefringence_at_589_nm": 0.422, "abbe_number": null, "onset_of_direct_absorption_at_1_per_μm_eV": 0.83, "onset_above_band_gap_eV": 0.39, "onset_of_direct_absorption_at_10_per_μm_eV": 1.4, "direct_absorption_at_589_nm_per_μm": 42, "efficiency_of_an_ideal_solar_cell_0.5_μm_thick_by_direct_absorption_percent": 9.5}, "structure": {"cell": {"a": 18.569, "b": 4.309, "c": 8.427, "beta": 114.9}, "sites": [["Tl", "2a", 0, 0, 0], ["Tl", "4i", 0.2918, 0, 0.1843], ["Tl", "4i", 0.3502, 0, 0.7215], ["Bi", "2c", 0, 0, 0.5], ["Se", "4i", 0.1632, 0, 0.5349], ["Se", "4i", 0.4589, 0, 0.2349]], "relaxed_in": "r²SCAN+rVV10", "starting_structure": "a calculated one from the Alexandria database"}, "ground_state": {"method": "r²SCAN+rVV10", "program": "dft", "energy_above_hull_meV_per_atom": 26, "magnetic_order": "none"}, "notes_on_the_results": {"notes": ["Every transition is moved up by 0.16 eV, which without the coupling would make the least direct gap 0.96 eV, as in HSE06. The coupling narrows r²SCAN's least direct gap by 0.24 eV, to 0.56 eV, which the shift makes 0.71 eV. It narrows r²SCAN's band gap by 0.16 eV, and the same change turns the 0.59 eV in HSE06 into 0.44 eV.", "Some polarisation reaches 1 per μm at 0.74 eV, and at 0.90 eV all of them do, a spread of 0.16 eV. The first polarisation lies at 57° from a and the last at 24° from a, 81° apart.", "Up to 8 eV, the mean ε₂, smoothed by 0.1 eV, has a peak of 21 at 2.5 eV.", "Light of 589 nm lies above the direct gap, so the index there is the real part of a complex one, which we haven't tested and which can change fast with the wavelength. The mean index doesn't rise from 656 nm to 486, where it is 4.84 and 4.03, so it has no Abbe number.", "Sunlight (AM1.5G) offers 66.8 mA/cm² above the band gap of 0.44 eV, of which a film 500 nm thick on a mirror, with no reflection at its front, absorbs 56.1 by direct transitions. With only the radiative loss of a perfect absorber with that gap, a film's efficiency would be 9.5%.", "Without the coupling, by the same functional and shift, absorption would reach 1 per μm at 1.09 eV, which is 0.50 eV above its band gap of 0.59 eV; the spread between polarisations would be 0.39 eV; at 589 nm the absorption would be 25 per μm and the index 4.90; a film's efficiency would be 12.7%."]}, "run_times": {"this_property": ["r²SCAN single point, 2 runs (10 atoms): 13 s (36 k-points) and 29 s (135 k-points) on 4 vCPUs (Intel Xeon).", "r²SCAN single point with band energies, 2 runs (10 atoms, 80 k-points): 16 s (bands at 54 k-points) and 27 s (bands at 131 k-points) on 16 vCPUs (Intel Xeon).", "r²SCAN single point with band energies (10 atoms, 80 k-points, bands at 10 k-points): 8 s on 4 vCPUs (AMD EPYC).", "HSE06 single point with band energies (10 atoms, 80 k-points, bands at 8 k-points): 18 s on 32 vCPUs (AMD EPYC).", "r²SCAN+SOC single point with band energies (10 atoms, 60 k-points, with a search for the band edges over many further k-points): 21 s on 16 vCPUs (Intel Xeon).", "r²SCAN+SOC ground state and band symmetries (10 atoms, 144 k-points): 2.9 min on 16 vCPUs (Intel Xeon).", "r²SCAN+SOC single point with independent-particle optics (10 atoms, 135 k-points, 1,080-point k-mesh for the optics, 252 bands): 5.9 min on 16 vCPUs (AMD EPYC).", "r²SCAN single point with independent-particle optics (10 atoms, 135 k-points, 1,080-point k-mesh for the optics, 126 bands): 61 s on 16 vCPUs (Intel Xeon).", "r²SCAN single point with independent-particle optics (10 atoms, 135 k-points, 126 bands, k·p interpolation between the k-points): 2.4 min on 4 vCPUs (Intel Xeon).", "Together these used 3.3 vCPU-hours."]}}